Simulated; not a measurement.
{"formula": "Ag2Ga2Se3S", "space_group": "C2", "property": "point defect", "of": {"defect": "Sr on Ag's site"}, "method": {"name": "r²SCAN supercell at one k-point, searched from several starting structures in PBEsol, corrected for its size, and set against HSE06's band edges", "program": "VASP 6.6.1, with our DFT code for the band edges and the permittivity, and pydefect 0.10.1 for the correction", "known_error": "Twenty donors' levels were 0.15 eV from measured ones on average, but the seven deeper than 0.1 eV were 0.4 off and the worst 1.4; formation energies were 0.5 eV off for Schottky and Frenkel pairs, nearly all in halides, and a like calculation of neutral oxygen vacancies was 0.8 eV off."}, "notes": ["Charges from +1 to −1 were calculated, in a supercell of 48 atoms whose images lie 10.9 Å apart. There, at one mean-value k-point, away from Γ, VASP relaxed eight defect structures with PBEsol, and then, with r²SCAN, the best at each charge that the defect held. A relaxation stops, often at its first step in the second functional, once it is predicted to gain under 4 meV more in the first or 8 meV in the second, and that gain is counted. One that runs out of steps may have up to 50 meV left. The size correction (after Kumagai and Oba) uses a static permittivity of 10.1 to 10.4 by axis.", "Only the nearest neighbours are listed, so longer bonds may be left out.", "The remaining notes are on the crystal's structure and ground state.", "r²SCAN puts Cu's and Ag's filled d levels too high, so such a compound's gap is typically 0.6 to 1.1 eV too narrow, and can close."], "caution": "Some of these results are doubtful; see the notes after them.", "values": {"stable_charges": null, "transition_levels": null, "formation_energy_with_fermi_level_at_valence_band_top_eV": null, "formation_energy_with_fermi_level_in_mid_gap_eV": null}, "structure": {"cell": {"a": 12.29, "b": 6.011, "c": 5.883, "beta": 118.43}, "sites": [["Ag", "4c", 0.1139, 0, 0.8276], ["Ga", "4c", 0.1246, 0.4961, 0.3764], ["Se", "2a", 0, 0.7206, 0], ["Se", "4c", 0.2429, 0.2359, 0.2699], ["S", "2b", 0, 0.3002, 0.5]], "relaxed_in": "r²SCAN", "starting_structure": "a calculated one from the Materials Project"}, "ground_state": {"method": "r²SCAN", "program": "our DFT code", "energy_above_hull_meV_per_atom": 2, "magnetic_order": "none"}, "notes_on_the_results": {"notes": ["The band edges are HSE06's, by our DFT code, 1.6 eV apart. Aligned by the mean electrostatic potential, HSE06's valence-band top lies 0.39 eV below r²SCAN's, and its conduction-band bottom 0.22 eV above r²SCAN's, whose gap is 1.04 eV with the supercell's settings. Unless it is said below, a deep level stays put while those edges move, so its depth changes by that edge's shift.", "The defect's levels aren't settled, since at a charge of −1 the whole cell rearranged. Started from the same rearrangement, the perfect supercell gains nothing that matters in PBEsol, so the rearrangement is the defect's own, and reaches too far for this cell.", "The study goes on without counting those runs of the defect, so none of the numbers below is settled. That leaves no calculated state at a charge of −1, though one there may be stable. It may lie far lower, so any formation energy below may be far too high, and any charge beyond those that were calculated is a guess. As the Fermi level rises through the gap, the defect's charge goes from +1 to 0. (+1/0) is shallow: no deeper state of its electron was found, and a hydrogen-like model with a calculated band mass of 0.14 free-electron masses binds it by roughly 0.018 eV.", "At a charge of +1, it has 1 S at 2.81 Å and 3 Se at 2.94 to 2.97 Å, where Ag had 1 S at 2.52 Å and 3 Se at 2.63 to 2.71 Å.", "Formation energy, not settled: 1.39 eV with the Fermi level in mid-gap (0.57 eV at the valence-band top and 2.20 eV at the conduction-band bottom), under the conditions of growth that favour the defect most, with chemical potentials, counted from the elements at 0 K, of −4.58 eV for Sr and 0.00 eV for Ag, in equilibrium with elemental Ag, solid AgGaSe₂ from the Materials Project and solid SrGa₂S₄ from the Materials Project. These energies put the crystal 2 meV per atom above its competing phases of other formulas, which is within the functional's error, so it is taken as level with them, which narrows the chemical potentials' range or fixes them.", "At a charge of −1 at least one starting structure didn't settle, or rearranged the whole cell, and is left out. At a charge of −1 the extra electrons spread widely from each of the search's usual starting structures that settled in PBEsol, whose conduction band lies too low. So four distorted starting structures were relaxed again at a k-point where that band lies 0.57 eV higher. The lowest structure that kept those electrons localised is the best at that charge back at the usual k-point, but its distortion reaches too far for this cell. A DX centre isn't ruled out.", "These further numbers aren't settled. A state at a charge of −1 isn't counted, since the whole cell rearranged. If it is counted, then by r²SCAN's own states, at +1 and −1, the uncounted state at a charge of −1 misses being stable by 0.33 eV."]}, "run_times": {"this_property": ["Our DFT code, r²SCAN single point (8 atoms, 60 k-points): 11 s on 4 vCPUs (AMD EPYC).", "Our DFT code, HSE06 single point with band energies (8 atoms, 75 k-points, bands at 1 k-point): 1.7 min on 16 vCPUs (AMD EPYC).", "Our DFT code, r²SCAN single point with band energies (8 atoms, 5×5×5 k-mesh, bands at 4 k-points): 20 s on 4 vCPUs (AMD EPYC).", "Our DFT code, r²SCAN DFPT Γ-point phonons, permittivity and Born charges with their ground state (8 atoms, 135 k-points, 594-point k-mesh for the density and further k-points of its own for the field's response): 5.2 min on 16 vCPUs (AMD EPYC).", "pydefect, finite-size charge corrections, 9 runs: 2 to 3 s each on 4 vCPUs (AMD EPYC), summing to 19 s.", "Its runs, timed or not, include those on the perfect crystal, and any on an element, but not those behind its hull of competing phases."]}}